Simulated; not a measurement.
{"material": "amorphous SiO₂/largely crystalline HfO₂ with an oxide layer of 75% Tm and 25% C", "family": "dipole layers between amorphous silica and largely crystalline hafnia", "design": {"dopant": "Tm", "codopant": "C", "share": 25}, "added_cations_1e14_per_cm2": {"C": 1.81, "Tm": 5.44}, "method": "Learned potentials made this structure. NEP89 quenched the two films, and PET-MAD relaxed them, and then, with every mass set to 25 u, melted the middle of the stack at 5000 K, held it at 3200 K for 4.5 ps, cooled it to 1400 K in 9 ps and then to 100 K, and relaxed it. r²SCAN in our DFT code at 500 eV (PAW, Γ point, dipole correction) then relaxed it for up to 12 steps, towards 0.12 eV/Å. Atoms tagged 0 stayed where the potentials put them, and those tagged 2 moved as one body. The undoped stacks' and crystalline oxides' values were calculated beforehand in our DFT code, with the same PAW files. A threshold shift is the vacuum step of a blank, which is the same stack with a layer of HfO₂, less this stack's. The learned potential is poor for open 4f shells, so it melted Lu in place of Tm, and only the DFT relaxation tells the two apart. There Tm is trivalent, with its 4f electrons held in the core, so their levels are left out of the gap. In trials with C alone, no chain of bonds joined the silica to the hafnia in 12 of 16 cells. The shift of such a cell is that of two separate faces with the oxide between them, and not of a bonded gate stack. About half of the carbon was free CO₂.", "check_against_measurements": "This method missed its check: for six elements, differences between mean shifts were 0.32 V off, where 0.25 was allowed and predicting no change gives 0.44. That supports a large change's direction, and not its size. The other quantities are unchecked. No measured shift was compared for C. No measured shift was compared for Tm.", "limits": "There is no silicon channel, gate metal or fixed charge, and the layer was put at the interface by hand. The potentials have no explicit long-range electrostatics. PET-MAD's energies favour large dipoles more than r²SCAN's do, so it probably exaggerates differences between layers. The slab's free faces can set its gap. The melt's height is fixed by an assumed volume for each oxide, which the added thickness mostly repeats.", "note": "This is one small glass. Its step scatters from glass to glass by 0.6 to 1.2 V, depending on the layer, so only the mean of many is a prediction. A state's shares are as our DFT code divides it among the atoms, and another division would give other shares.", "caution": "Some of these results are doubtful; see the notes after them.", "zero_of_the_shifts": "The blank only adds HfO₂ to HfO₂, which should shift nothing, yet its vacuum step lies 0.26 ± 0.05 V from that of the stack with no layer, for an unknown cause. So the zero of these shifts is unsure by about that much, and those from the blank were mostly more negative than the measured ones.", "threshold_shift_of_all_cells_V": {"mean": -0.318, "standard_error": 0.092, "cells": 124, "mean_from_the_stack_with_no_layer": -0.047}, "r2SCAN": {"vacuum_step_hafnia_less_silica_eV": -1.911, "slab_gap_eV": 3.125, "highest_filled_state_shares": {"O": 0.94, "Si": 0.04, "Hf": 0.0, "Tm": 0.01, "C": 0.0}, "lowest_empty_state_shares": {"O": 0.38, "Si": 0.0, "Hf": 0.59, "Tm": 0.02, "C": 0.0}, "threshold_shift_V": 1.457, "largest_force_left_eV_per_angstrom": 0.102, "dopants": {"C": {"effective_coordination_number": 2.76, "oxygen_bond_angstrom": 1.272, "share_of_its_oxygens_on_Si": 0.17, "share_of_its_oxygens_on_Hf": 0.33}, "Tm": {"effective_coordination_number": 5.32, "oxygen_bond_angstrom": 2.211, "share_of_its_oxygens_on_Si": 0.54, "share_of_its_oxygens_on_Hf": 0.54}}, "Si_O_Si_bridges": 40, "oxygens_on_one_Si": 16, "O_O_bonds": 0}, "structure_from_the_learned_potentials": {"cell_angstrom": [10.5, 10.5, 30.0], "elements": "O O Si Si Si O O O Si O O Si O O Si O Si O Si Si O O O O O Si O Si O O O O Si O Si Si O O Si O O O O Si O O O O O O Si O O Si O O O O O O Si O Si O Si Si O O O Si Si O O O O O O O Hf O O Hf O Hf O Hf Hf O Hf O Hf Hf O O Hf O O O Hf O O O O O O Hf O O Hf O O Hf O O Hf O Hf O Hf O Hf Hf Hf O Hf O Hf O O O Hf O O O O O O O O O Hf O O Hf O O Tm Tm O C O O O O Tm O O O Tm Tm O Tm C O O", "tags": "111000111001100110111010000111100000001000100111101011110011111010111000221111211121221112211211222122211221112111112111122122111212121122111112111111111111111111111", "positions_angstrom": [[1.178, 0.467, 10.745], [9.058, 0.898, 11.115], [0.619, 8.0, 9.889], [5.177, 0.056, 7.072], [10.236, 8.836, 7.458], [8.065, 0.122, 8.771], [8.532, 4.396, 11.494], [3.288, 7.331, 12.312], [7.806, 5.89, 14.492], [1.141, 4.42, 7.852], [4.697, 5.555, 5.892], [2.397, 6.311, 13.291], [10.499, 9.873, 12.843], [2.021, 5.082, 5.487], [1.091, 3.98, 6.285], [3.374, 5.246, 13.947], [3.888, 1.291, 16.064], [6.965, 6.523, 7.035], [7.821, 0.204, 10.379], [4.829, 5.33, 9.656], [0.923, 6.462, 9.347], [5.476, 10.496, 8.635], [8.061, 6.948, 9.349], [4.266, 1.364, 6.673], [8.49, 2.088, 7.042], [3.159, 6.142, 6.017], [2.283, 10.496, 5.702], [4.935, 0.268, 10.158], [2.475, 5.095, 16.968], [1.406, 2.946, 10.166], [4.54, 6.944, 9.951], [9.384, 10.019, 6.662], [2.674, 8.983, 6.215], [4.204, 9.258, 6.793], [2.622, 1.268, 6.685], [8.585, 3.684, 6.699], [8.774, 4.814, 7.879], [2.877, 6.382, 7.605], [2.077, 1.511, 9.86], [6.706, 0.15, 6.466], [2.934, 7.616, 5.334], [1.292, 8.655, 7.047], [2.117, 8.421, 10.309], [8.154, 0.487, 7.193], [1.854, 2.555, 6.107], [7.73, 9.16, 10.879], [3.254, 4.826, 9.603], [3.744, 2.761, 15.421], [5.82, 4.83, 10.869], [9.471, 7.399, 7.265], [7.163, 5.158, 11.779], [7.084, 4.106, 6.108], [7.425, 6.78, 11.743], [0.015, 0.7, 11.917], [6.35, 0.813, 10.791], [4.472, 9.368, 10.878], [10.009, 3.853, 5.852], [5.543, 4.683, 8.255], [4.711, 7.52, 15.677], [9.933, 7.687, 11.055], [8.263, 7.685, 10.742], [6.733, 5.139, 13.433], [4.17, 8.958, 16.167], [2.164, 1.002, 8.245], [3.626, 7.986, 10.863], [2.068, 5.464, 8.668], [0.256, 2.109, 12.648], [3.698, 1.32, 10.265], [7.879, 1.735, 14.578], [8.352, 6.4, 7.898], [6.032, 5.204, 6.782], [10.206, 9.215, 9.039], [9.412, 3.267, 23.022], [1.906, 10.128, 22.403], [9.888, 1.685, 21.023], [2.323, 1.021, 16.407], [7.436, 6.68, 19.132], [2.893, 8.108, 20.966], [3.349, 8.528, 22.852], [4.58, 1.36, 21.026], [7.676, 4.452, 20.994], [0.942, 10.386, 17.411], [9.99, 8.612, 24.666], [5.875, 3.647, 21.578], [1.937, 1.533, 24.328], [3.118, 1.491, 22.665], [6.221, 3.032, 17.888], [5.062, 5.618, 21.744], [6.214, 7.272, 17.283], [4.166, 3.31, 22.818], [8.723, 1.349, 22.817], [3.572, 1.718, 19.362], [5.087, 9.053, 17.518], [6.847, 4.684, 23.562], [5.926, 10.438, 21.754], [4.873, 6.838, 19.003], [9.803, 6.962, 22.781], [7.249, 7.674, 24.593], [5.974, 6.548, 23.641], [2.041, 1.689, 20.878], [9.917, 10.103, 22.527], [1.541, 3.484, 22.528], [2.018, 8.579, 24.482], [6.861, 1.93, 22.158], [7.933, 4.029, 17.974], [0.663, 6.854, 24.242], [1.76, 6.743, 22.543], [1.612, 7.246, 14.461], [6.175, 7.493, 20.601], [2.437, 5.013, 20.635], [1.929, 4.959, 24.551], [8.772, 5.095, 19.413], [10.123, 3.49, 19.047], [6.381, 2.997, 15.733], [8.968, 1.896, 18.483], [4.599, 1.522, 17.582], [8.756, 5.171, 22.783], [0.216, 8.625, 20.388], [0.99, 3.485, 20.521], [2.629, 8.88, 16.784], [1.121, 6.845, 20.511], [3.06, 5.104, 22.842], [0.549, 3.316, 24.222], [4.394, 10.398, 15.378], [8.419, 8.471, 23.188], [9.932, 1.351, 24.51], [9.004, 8.438, 18.889], [10.269, 5.109, 21.062], [0.012, 1.651, 17.073], [7.416, 10.264, 23.186], [3.543, 5.156, 18.661], [9.953, 5.142, 24.563], [7.64, 1.636, 16.843], [5.433, 8.319, 22.404], [7.456, 6.831, 22.167], [7.156, 1.888, 19.316], [3.978, 6.695, 23.903], [4.344, 10.452, 23.09], [6.854, 6.024, 15.787], [9.823, 0.028, 18.954], [0.569, 0.048, 20.769], [4.866, 3.521, 19.631], [2.213, 6.877, 18.772], [0.724, 10.201, 24.116], [10.039, 6.639, 19.012], [0.004, 8.654, 17.254], [1.663, 3.128, 16.465], [10.414, 7.872, 13.237], [10.099, 5.613, 16.256], [9.995, 4.744, 15.335], [8.685, 7.151, 14.111], [0.431, 3.972, 14.99], [7.719, 8.498, 17.4], [5.091, 4.75, 17.353], [1.315, 6.966, 16.652], [8.872, 4.605, 14.686], [1.081, 5.754, 12.472], [7.784, 8.892, 20.669], [0.152, 3.876, 11.646], [4.961, 4.704, 15.118], [5.266, 9.342, 20.169], [3.546, 8.651, 19.016], [7.375, 2.096, 15.59], [2.174, 0.006, 19.067], [2.329, 3.187, 18.772]]}, "structure_after_r2SCAN": {"cell_angstrom": [10.5, 10.5, 30.0], "elements": "O O Si Si Si O O O Si O O Si O O Si O Si O Si Si O O O O O Si O Si O O O O Si O Si Si O O Si O O O O Si O O O O O O Si O O Si O O O O O O Si O Si O Si Si O O O Si Si O O O O O O O Hf O O Hf O Hf O Hf Hf O Hf O Hf Hf O O Hf O O O Hf O O O O O O Hf O O Hf O O Hf O O Hf O Hf O Hf O Hf Hf Hf O Hf O Hf O O O Hf O O O O O O O O O Hf O O Hf O O Tm Tm O C O O O O Tm O O O Tm Tm O Tm C O O", "tags": "111000111001100110111010000111100000001000100111101011110011111010111000221111211121221112211211222122211221112111112111122122111212121122111112111111111111111111111", "positions_angstrom": [[1.241, 0.419, 10.712], [9.124, 0.824, 11.107], [0.636, 7.992, 9.865], [5.177, 0.056, 7.072], [10.236, 8.836, 7.458], [8.065, 0.122, 8.771], [8.618, 4.407, 11.319], [3.468, 7.274, 12.239], [8.158, 5.666, 14.326], [1.141, 4.42, 7.852], [4.697, 5.555, 5.892], [2.644, 6.188, 13.175], [10.636, 9.812, 12.814], [2.021, 5.082, 5.487], [1.091, 3.98, 6.285], [3.642, 5.103, 13.765], [4.371, 1.068, 15.782], [6.965, 6.523, 7.035], [7.854, 0.177, 10.379], [4.844, 5.342, 9.63], [0.911, 6.459, 9.317], [5.476, 10.496, 8.635], [8.073, 6.932, 9.357], [4.266, 1.364, 6.673], [8.49, 2.088, 7.042], [3.159, 6.142, 6.017], [2.283, 10.496, 5.702], [4.974, 0.278, 10.156], [2.952, 4.857, 16.707], [1.469, 2.918, 10.154], [4.604, 6.967, 9.853], [9.384, 10.019, 6.662], [2.674, 8.983, 6.215], [4.204, 9.258, 6.793], [2.622, 1.268, 6.685], [8.585, 3.684, 6.699], [8.774, 4.814, 7.879], [2.877, 6.382, 7.605], [2.127, 1.483, 9.849], [6.706, 0.15, 6.466], [2.934, 7.616, 5.334], [1.292, 8.655, 7.047], [2.142, 8.367, 10.322], [8.154, 0.487, 7.193], [1.854, 2.555, 6.107], [7.745, 9.133, 10.868], [3.26, 4.86, 9.625], [4.182, 2.54, 15.146], [5.849, 4.834, 10.839], [9.471, 7.399, 7.265], [7.246, 5.127, 11.663], [7.084, 4.106, 6.108], [7.444, 6.752, 11.738], [0.088, 0.64, 11.887], [6.391, 0.804, 10.8], [4.497, 9.375, 10.853], [10.009, 3.853, 5.852], [5.543, 4.683, 8.255], [5.227, 7.293, 15.405], [9.967, 7.663, 11.043], [8.295, 7.666, 10.75], [6.982, 4.963, 13.346], [4.644, 8.73, 15.873], [2.164, 1.002, 8.245], [3.696, 7.978, 10.795], [2.068, 5.464, 8.668], [0.328, 2.048, 12.61], [3.741, 1.33, 10.262], [8.278, 1.412, 14.302], [8.352, 6.4, 7.898], [6.032, 5.204, 6.782], [10.206, 9.215, 9.039], [9.979, 3.019, 22.747], [2.473, 9.88, 22.128], [10.48, 1.456, 20.777], [2.82, 0.799, 16.182], [8.027, 6.501, 18.88], [3.448, 7.868, 20.703], [3.915, 8.28, 22.577], [5.138, 1.092, 20.737], [8.229, 4.211, 20.7], [1.438, 10.161, 17.139], [10.557, 8.363, 24.392], [6.443, 3.366, 21.283], [2.504, 1.285, 24.053], [3.684, 1.243, 22.39], [6.721, 2.785, 17.606], [5.641, 5.383, 21.452], [6.747, 7.14, 17.042], [4.733, 3.062, 22.543], [9.29, 1.1, 22.542], [4.102, 1.494, 19.092], [5.573, 8.872, 17.219], [7.414, 4.436, 23.288], [6.515, 10.17, 21.449], [5.437, 6.591, 18.706], [10.37, 6.713, 22.506], [7.816, 7.426, 24.318], [6.541, 6.3, 23.366], [2.607, 1.457, 20.608], [10.484, 9.854, 22.252], [2.108, 3.235, 22.254], [2.584, 8.331, 24.207], [7.426, 1.683, 21.892], [8.431, 3.785, 17.728], [1.23, 6.606, 23.967], [2.327, 6.495, 22.268], [1.92, 7.097, 14.388], [6.702, 7.215, 20.348], [2.981, 4.767, 20.367], [2.496, 4.71, 24.276], [9.318, 4.861, 19.119], [10.633, 3.237, 18.786], [6.842, 2.744, 15.462], [9.459, 1.659, 18.199], [5.092, 1.289, 17.295], [9.323, 4.923, 22.508], [0.758, 8.37, 20.136], [1.512, 3.228, 20.254], [3.117, 8.633, 16.533], [1.672, 6.599, 20.253], [3.627, 4.856, 22.568], [1.115, 3.068, 23.948], [4.854, 10.174, 15.084], [8.986, 8.223, 22.913], [10.499, 1.103, 24.235], [9.54, 8.203, 18.649], [10.813, 4.877, 20.783], [0.503, 1.419, 16.811], [7.983, 10.016, 22.911], [4.051, 4.902, 18.395], [10.52, 4.894, 24.288], [8.132, 1.399, 16.578], [6.0, 8.071, 22.13], [8.026, 6.58, 21.896], [7.651, 1.648, 19.07], [4.545, 6.446, 23.628], [4.911, 10.204, 22.815], [7.333, 5.747, 15.701], [10.35, -0.191, 18.726], [1.13, -0.2, 20.495], [5.369, 3.265, 19.379], [2.773, 6.642, 18.523], [1.291, 9.953, 23.841], [10.627, 6.386, 18.697], [0.479, 8.438, 17.042], [2.125, 2.907, 16.183], [10.699, 7.782, 13.155], [10.478, 5.349, 16.045], [10.404, 4.534, 15.075], [8.968, 6.964, 13.944], [0.855, 3.789, 14.722], [8.237, 8.367, 17.19], [5.523, 4.419, 17.096], [1.712, 6.7, 16.514], [9.298, 4.424, 14.376], [1.282, 5.716, 12.386], [8.305, 8.688, 20.481], [0.233, 3.835, 11.617], [5.286, 4.521, 14.893], [5.819, 9.058, 19.881], [4.071, 8.42, 18.736], [7.816, 1.828, 15.312], [2.687, -0.238, 18.802], [2.837, 2.952, 18.5]]}, "notes_on_the_results": {"known_limit": "Where our DFT code holds a lanthanide's 4f shell in the core, it uses pslibrary's PAW files with an added f projector. That projector was set by agreement with VASP, so a repeat in VASP isn't wholly independent. "}, "run_times": ["melt and quench of 2 cells with the learned potential PET-MAD, 64 runs (165 atoms): 2,733 to 6,020 s each on 4 vCPUs (AMD EPYC).", "r²SCAN relaxation in our DFT code, 126 runs (165 atoms): 150 to 1,183 s each on 16 vCPUs (AMD EPYC, Intel Xeon).", "HSE06 single point in our DFT code, 4 runs (165 atoms): 540 to 1,807 s each on 16 vCPUs (AMD EPYC, Intel Xeon)."]}